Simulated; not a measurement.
{"material": "amorphous Hf₆₃Si₃₀Zr₇ oxide", "family": "amorphous high-κ oxides", "design": {"base": "Hf", "second": "Zr", "second_percent": 7, "third": "Si", "third_percent": 30, "fourth": null, "fourth_percent": 0, "nitrogen": 0}, "nominal_atomic_percent": {"Hf": 21.0, "O": 66.67, "Si": 10.0, "Zr": 2.33}, "method": "The learned potential PET-MAD-S 1.6 cooled 6 melts of about 100 atoms (starting temperature 4200 to 4500 K) at 92 to 98 K/ps, with its pressure corrected to DFT's, to 45% of their starting temperature, and then to 300 K in a few ps. r²SCAN+rVV10 then relaxed each glass's atoms and volume at 0 K. Springs kept the hot anions from pairing. So fast a quench leaves more disorder than a real glass has, and the composition may really crystallise or unmix. VASP then calculated the cells in r²SCAN+rVV10 at one k-point, without spin. A cell counts as relaxed if no force is over 0.15 eV/Å. A learned potential proposes how the ions follow a strain or a field, and directions in which it slides are pinned. That can leave one cell's modulus a fifth too high. The moduli are Voigt's averages, an upper bound. Neighbours are counted within 1.32 times the cation's usual distance to its three nearest anions, and their means are over the cations. The mean bond length averages each kind of bond's median. The formation energy is from the elements' crystals and molecules, whose runs had their own cutoff and k-meshes, with no correction. The electrons' responses are plain r²SCAN's. The spectrum is of independent electrons on a finer mesh, with the empty bands raised by HSE06's shift. Tauc's line is fitted where α is 30,000 to 200,000 per cm, and no gap is given where it ends well below the cells' lowest transitions. The index is at 633 nm, from ε∞ in a finite field, with that spectrum's dispersion.", "check_against_measurements": {"summary": "Against measurements on dense films and bulk glasses of oxides and oxynitrides, this method's mean error, and its root-mean-square error in a change, were: density 1% low and 5% (45 cases); Young's modulus 18% low and 21% (29 cases); index 1% high and 3% (34 cases); dielectric constant κ 3% low and 37% (76 cases); Tauc gap 13% low and 23% (31 cases, and 1 with no value). Over amorphous materials of all sorts, they were 1% high and 2% for 50 bond lengths, and 1% high and 13% for 53 coordination numbers. No formation energy or thermal conductivity was compared.", "properties": {"density": {"bar": "met", "least_change_taken_as_resolved": "12%"}, "Young's modulus": {"bar": "missed, with an error in a change of 21% (23% among films), against a bar of 11% and 64% for predicting no change", "least_change_taken_as_resolved": "26%"}, "refractive index": {"bar": "missed, with an error in a change of 4.1% among films, against a bar of 3.5% and 19% for predicting no change", "least_change_taken_as_resolved": "7%"}, "dielectric constant κ": {"bar": "missed, with an error in a change of 37% (45% among films), against a bar of 15% and 90% for predicting no change", "least_change_taken_as_resolved": "57%"}, "Tauc gap": {"bar": "missed, with an error in a change of 23%, against a bar of 9% and 39% for predicting no change", "least_change_taken_as_resolved": "26%"}, "mean bond length": {"bar": "missed, with an error in a change of 2.7% among films, against a bar of 2% and 22% for predicting no change", "least_change_taken_as_resolved": "4%"}, "mean coordination number": {"bar": "missed, with an error in a change of 13% (15% among films), against a bar of 10% and 69% for predicting no change", "least_change_taken_as_resolved": "17%"}}}, "density_g_per_cm3": {"mean": 6.96, "standard_error": 0.089, "cells": 6}, "youngs_modulus_gpa": {"mean": 121.09, "standard_error": 3.944, "cells": 6}, "refractive_index": {"mean": 1.925, "standard_error": 0.018, "cells": 4}, "static_dielectric_constant": {"mean": 13.202, "standard_error": 0.621, "cells": 4}, "tauc_gap_ev": {"mean": 5.548, "standard_error": 0.042, "cells": 4}, "mean_coordination": {"mean": 5.605, "standard_error": 0.07, "cells": 6}, "mean_bond_length_angstrom": {"mean": 2.008, "standard_error": 0.003, "cells": 6}, "formation_energy_ev_per_atom": {"mean": -3.464, "standard_error": 0.004, "cells": 6}, "reuss_lower_bound_on_youngs_modulus_gpa": 108.936, "neighbours": {"Hf": {"O": {"number": 6.246, "median_distance_angstrom": 2.111}}, "O": {"Hf": {"number": 1.968, "median_distance_angstrom": 2.111}, "Si": {"number": 0.612, "median_distance_angstrom": 1.632}, "Zr": {"number": 0.222, "median_distance_angstrom": 2.129}}, "Si": {"O": {"number": 4.083, "median_distance_angstrom": 1.632}}, "Zr": {"O": {"number": 6.357, "median_distance_angstrom": 2.129}}}, "spectrum": {"note": "Near and below the gap it includes the defect states that so fast a quench leaves.", "photon_energy_ev": [4.5, 5.0, 5.5, 6.0, 6.5, 7.0, 7.5, 8.0, 8.5], "epsilon_2": [0.0, 0.0, 0.019, 0.221, 0.75, 1.723, 2.917, 3.737, 4.177]}, "notes_on_the_results": {"remarks": ["HSE06's highest filled and lowest empty levels at Γ, which may be a defect's, lie 5.31, 5.25, 5.19, 5.28 eV apart in the cells. It puts the six levels on each side of the gap 1.14 eV further apart, on average, than r²SCAN does.", "Tauc's line is fitted to the cells' mean r²SCAN spectrum of independent electrons, raised by that much, where α is 30,000 to 200,000 cm⁻¹. α first reaches 10,000 cm⁻¹ at 5.75 eV and 100,000 cm⁻¹ at 6.50 eV.", "The cells' own indices are 1.903, 1.951, 1.959, 1.884, and those cells' mean density is 6.995 g/cm³."]}, "run_times": ["melt and quench on the learned potential PET-MAD-S 1.6 (with VASP's single points, to correct its pressure), 6 runs (99 to 102 atoms): 4,678 to 7,222 s each on 4 vCPUs (AMD EPYC, Intel Xeon).", "r²SCAN+rVV10 relaxation in VASP, 6 runs (99 to 102 atoms): 303 to 609 s each on 16 vCPUs (AMD EPYC, Intel Xeon).", "r²SCAN response to a field in VASP, 4 runs (99 to 102 atoms): 1,027 to 2,019 s each on 16 vCPUs (AMD EPYC, Intel Xeon).", "r²SCAN+rVV10 force constants in VASP, 4 runs (99 to 102 atoms): 677 to 1,091 s each on 16 vCPUs (AMD EPYC).", "r²SCAN+rVV10 elastic constants in VASP, 6 runs (99 to 102 atoms): 708 to 1,473 s each on 16 vCPUs (AMD EPYC, Intel Xeon).", "HSE06 levels in VASP, 4 runs (99 to 102 atoms): 166 to 246 s each on 16 vCPUs (AMD EPYC).", "r²SCAN optical spectrum in VASP, 4 runs (99 to 102 atoms): 507 to 865 s each on 16 vCPUs (AMD EPYC, Intel Xeon)."]}